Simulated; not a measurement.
{"property": "adsorption energy", "adsorbate": "NH", "adsorbate_name": "imidogen", "adsorbate_formula": "HN", "surface": "bare monoclinic ZrO₂(-111)", "series": ["Adsorption of NHx on bare monoclinic ZrO₂(-111), changing the number of H", "Adsorption of NH on bare oxides, changing the oxide"], "definition": "The energy of the slab with one adsorbate, less those of the relaxed clean slab and the free adsorbate, so that a negative one means binding. It has no zero-point, thermal or spin–orbit term.", "method": "Plane-wave PAW DFT, with a dipole correction and Gaussian smearing of 0.01 eV, extrapolated to none. r²SCAN+rVV10 relaxed the slabs at a cutoff of 570 eV with the Γ point. rev-vdW-DF2, RPBE-D3, HSE06-D3 and ωB97M-V are self-consistent single points on those structures, at 510 eV (570 for ωB97M-V). D3 is the dftd3 library's, with zero damping for RPBE and Becke–Johnson damping for HSE06. The free adsorbate is in a box, at Γ. The DFT code's cutoffs are the middle of a smooth edge, and its single points have its search for lower electronic states. The slab's runs have no spin, and that with the adsorbate was tested for a magnetic state.", "slab": "The slab was cut from the bulk crystal, with 3 trilayers, of which the lowest is held. Its back is bare and relaxed. Its cell has 72 O and 36 Zr, and one adsorbate on one side, which is 0.75 per nm².", "search": "The learned potential PET-MAD with D3 proposed poses from 80 starts and 24 further moves. DFT took a few steps in 20 trials, starting with 0 or 2 unpaired electrons, and went on to relax 2. The search was for the whole molecule, and didn't look for its reactions, whose products may lie much lower. Starts were put in contact, so a barrier may lie between the gas and a structure here.", "known_errors": "Against 25 measured energies of small molecules on bare MgO, TiO₂ and ZnO, r²SCAN+rVV10 passed our check. It missed them by 0.12 eV on average (20% of their mean), always binding too strongly, and changes between like cases by 0.08 eV (23%). The other methods' errors in the energies were 9% in rev-vdW-DF2, 17% in RPBE-D3, 24% in HSE06-D3 and 19% in ωB97M-V. None of those adsorbates was a radical or a reactive fragment, so this case counts as unchecked. In 76 adsorptions of molecules on silicon and, less often, its oxide and nitride, mostly weak ones, the mean differences from our values corrected to CCSD(T) were 8% (0.05 eV) for r²SCAN+rVV10, 10% for rev-vdW-DF2, 12% for ωB97M-V, 15% for RPBE-D3 and 17% for HSE06-D3. In 70 random cases, two searches that were at least as thorough as this one differed by over 0.05 eV in five (by up to 1.2 eV, or about 50%), and in a sixth only one of them found a minimum with the molecule whole. So a lower structure is missed in a few per cent or more. In 25 cases, 1.3 to 2 times the area moved the energy by 0.02 eV on average (1%), and 0.19 at most. In 27 cases on nine crystalline faces, a slab half as thick again moved it by 0.01 eV on average (1%) and 0.08 at most, but on rutile TiO₂(110) the thickness moved it by up to 0.3 eV (12%).", "adsorption_energy_eV": {"r²SCAN+rVV10": -2.39, "rev-vdW-DF2": -2.58, "RPBE-D3": -2.23, "HSE06-D3": -2.47, "ωB97M-V": -2.47}, "agreement": "The 5 functionals agree on the sign. They span 0.35 eV, or 15% of r²SCAN+rVV10's value.", "in_r²SCAN+rVV10": {"geometry": {"about": "A bond here is a distance within 0.4 Å of the sum of two covalent radii, or 0.3 Å with H.", "binding": "Its N is bonded to 1 O and 2 Zr of the surface.", "bonds_to_the_surface": {"adsorbate N to surface Zr (which had bonds to 6 O)": {"ang": [2.28, 2.29], "bond_index_ICOBI": [0.45, 0.45]}, "adsorbate N to surface O (which had bonds to 3 Zr)": {"ang": [1.48], "bond_index_ICOBI": [0.93]}}, "height_of_its_lowest_N_over_the_outermost_O_ang": 0.33, "its_most_changed_bonds_free_and_adsorbed_ang": {"N–H": [[1.04, 1.018]]}, "largest_move_in_the_slab_but_for_H_ang": {"O": 0.18}, "shortest_distance_to_its_periodic_images_ang": 11.87}, "parts_of_the_energy_eV": {"straining_the_slab": 0.51, "straining_the_adsorbate": 0.01, "joining_the_two_in_those_shapes": -2.91}, "rVV10's_term_within_the_whole_eV": -0.13, "bader_charges_e": {"net_on_the_adsorbate's_atoms": -0.39, "at_its_closest_bonds_before_and_after": {"surface Zr (which had bonds to 6 O)": [2.65, 2.65], "adsorbate N": [-0.32, -0.78], "surface O (which had bonds to 3 Zr)": [-1.36, -0.95]}}, "dipole_of_the_free_adsorbate_debye": 1.52, "shift_of_the_vacuum_level_on_adsorption_eV": -0.25, "moments_muB": {"free_adsorbate": 2.0, "clean_slab": 0.0, "slab_with_the_adsorbate": 0.0, "of_which_on_the_adsorbate_by_hirshfeld": 0.0}, "vibrations": {"about": "Harmonic and unscaled. The slab is fixed but for atoms bonded to the adsorbate (unless 6.5 or more times as heavy as their partner), so some modes are partly the slab's. The zero-point change is with all of it fixed. The adsorbed list has only modes with over 12% of their kinetic energy on the adsorbate. Modes against the surface are rough, and those under 100 cm⁻¹ aren't listed.", "free_per_cm": [3262], "adsorbed_per_cm": [3468, 1279, 874, 689, 416, 365, 311, 284, 168], "change_of_zero_point_energy_on_adsorption_eV": 0.22}, "structure": {"about": "In Å, from the slab's nearest atom, with z along the outward normal.", "cell_ang": [[11.97, 0.0, 0.0], [-4.981, 11.115, 0.0], [0.0, 0.0, 26.0]], "adsorbate": ["N -0.57 1.05 0.86", "H -0.52 0.70 1.82"], "nearest_atoms_of_the_slab": ["O 0.00 0.00 0.00", "Zr -2.02 0.55 -0.82", "Zr 1.09 2.10 -0.31", "O -0.76 2.08 -1.61", "O -0.05 3.99 0.07", "O 2.63 1.16 0.55", "O -3.18 2.35 -0.71", "O -1.54 -1.48 -1.39", "Zr 0.53 -2.08 -0.65", "Zr -1.92 4.00 -0.91", "O -3.93 0.01 -0.38", "O 2.01 1.21 -1.94"]}}, "orbital_levels_from_the_vacuum_eV": {"about": "A thin slab's edges differ from a thick crystal's, and may be those of either face. An empty level within 1.2 eV of the vacuum is left out.", "r²SCAN+rVV10": {"clean_slab_over_the_whole_zone": {"highest_filled": -6.85, "lowest_empty": -2.74}, "free_adsorbate": {"highest_filled": -8.48, "lowest_empty": -3.37}, "with_the_adsorbate_on_the_mesh": {"highest_filled": -6.44, "lowest_empty": -2.47, "shares_of_those_on_the_adsorbate": [0.42, 0.0]}}, "HSE06": {"clean_slab_over_the_whole_zone": {"highest_filled": -7.54, "lowest_empty": -2.34}, "free_adsorbate": {"highest_filled": -9.35, "lowest_empty": -2.98}, "with_the_adsorbate_on_the_mesh": {"highest_filled": -7.14, "lowest_empty": -2.08, "shares_of_those_on_the_adsorbate": [0.42, 0.0]}}}, "runs_below": "They are those on the slab with its adsorbate, and any that ran out of memory. The references' had like inputs, and are left out with their warnings. The first steps were stopped after six on purpose, which the DFT code can call a failure.", "run_times": ["search for poses with the learned potential PET-MAD-S 1.6.0 and D3 (110 atoms): 901 s on 16 vCPUs (AMD EPYC).", "r²SCAN+rVV10 first steps from several poses in the DFT code, 5 runs (110 atoms): 332 to 614 s each on 8 vCPUs (AMD EPYC).", "r²SCAN+rVV10 relaxation (110 atoms): 127 s on 8 vCPUs (AMD EPYC).", "r²SCAN+rVV10 forces at displaced structures, for vibrations, in the DFT code (110 atoms): 641 s on 8 vCPUs (Intel Xeon).", "r²SCAN+rVV10 single point (110 atoms): 322 s on 8 vCPUs (AMD EPYC).", "rev-vdW-DF2 and RPBE single points (110 atoms): 92 s on 8 vCPUs (Intel Xeon).", "HSE06 single point (110 atoms): 536 s on 8 vCPUs (AMD EPYC).", "run in the DFT code that needed more memory: 1,181 s on 8 vCPUs (Intel Xeon).", "ωB97M-V single point (110 atoms): 1,022 s on 16 vCPUs (AMD EPYC)."]}